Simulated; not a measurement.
{"formula": "VSe2", "space_group": "P-3m1", "property": "the thermal expansion, the Grüneisen parameter, and the volume and bulk modulus when warm", "method": {"name": "quasi-harmonic phonons, starting from the crystal as relaxed in r²SCAN+rVV10", "program": "The DFT code; the learned potential PET-OMat", "settings": {"functional": "r2SCAN", "axes": false}, "run_in": "r²SCAN+rVV10", "in_general": "Phonons at a few wavevectors are calculated with the crystal pulled and pushed, after relaxing it in the chosen functional. Grüneisen's relation gives the expansion, at the volume of 0 K. Further anharmonicity and magnetic disorder are left out. For 50 simple crystals at 300 K, PBEsol and r²SCAN were typically 5–10% off measurement, and one time in ten a quarter off (Adachi, 2009; Corruccini and Gniewek, 1961; others). The DFT code gives the forces and stresses. Our own scripts take the compliance and the phonons by finite differences, and sum over the modes. Learned potentials, on structures that they relaxed, usually guide the choice of wavevectors and swelling.", "caveats": ["The ground state's runs didn't search the filling of the open d or f shell, so a state of lower energy, perhaps with a gap, may have been missed."]}, "values": {"mean_linear_thermal_expansion_at_300_K_by_r²SCAN+rVV10_in_10⁻⁶/K": null, "mean_linear_thermal_expansion_from_300_to_1000_K_by_r²SCAN+rVV10_in_10⁻⁶/K": null, "mean_Grüneisen_parameter_at_300_K_by_r²SCAN+rVV10": null, "thermal_pressure_coefficient_at_300_K_by_r²SCAN+rVV10_in_MPa/K": null, "Reuss_bulk_modulus_at_300_K_by_r²SCAN+rVV10_in_GPa": null, "heat_capacity_at_constant_pressure_at_300_K_by_r²SCAN+rVV10_in_J/(K·mol_of_atoms)": null, "volume_at_300_K_with_vibrations_by_r²SCAN+rVV10_in_Å³_per_atom": null, "mean_linear_thermal_expansion_at_300_K_in_the_full_quasi-harmonic_approximation_by_r²SCAN+rVV10_in_10⁻⁶/K": null, "share_of_the_positive_part_of_the_expansion_at_300_K_that_modes_with_a_negative_Grüneisen_parameter_cancel_by_r²SCAN+rVV10_in_%": null}, "structure": {"cell": {"a": 3.407, "c": 6.127}, "sites": [["V", "1a", 0, 0, 0], ["Se", "2d", "1/3", "2/3", 0.2498]], "relaxed_in": "r²SCAN+rVV10", "starting_structure": "a calculated one from the Materials Project"}, "notes_on_the_results": {"notes": ["Thermal expansion, quasi-harmonic to first order, in the DFT code with r²SCAN+rVV10. The expansion isn't settled, since at the volume that the crystal has at rest there is an imaginary mode of 2i cm⁻¹ at M, which has 61% of its kinetic energy on V. The energy's curvature along it is −0.001 eV/Å², which here the atoms' finite shifts or the k-points could feign, so whether the crystal is unstable isn't known."]}, "run_times": {"this_calculation": ["The learned potential PET-OMat, relaxation (3 atoms): 9 s on 4 vCPUs (Intel Xeon).", "r²SCAN+rVV10 single point, 18 runs (3 atoms, spin-polarised): from 16 s to 31 s (both of those: 2,890 k-points) on 4 vCPUs, summing to 7.3 min.", "r²SCAN+rVV10 single point, 102 runs (spin-polarised): from 12 s (6 atoms, 216 k-points) to 2.4 min (18 atoms, 96 k-points) on 16 vCPUs, summing to 62 min.", "Together these used 17 vCPU-hours."]}}